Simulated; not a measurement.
{"formula": "CaCrO4", "space_group": "I4_1/a", "property": "phonon spectrum", "method": {"name": "harmonic phonons by finite displacements in r²SCAN", "program": "The DFT code for the forces and phonopy 4.13 for the interpolation, with our own scripts for the force constants and sums", "known_error": "In our tests of r²SCAN on insulators without moments, the highest optical frequency at Γ, without any longitudinal shift, was typically 1.3% from the measured one (91 crystals) and the entropy at 298 K 1.2% (62), with nine in ten within about 6 and 4%, but one soft polar mode was 30% too low."}, "notes": ["The force constants are from frozen waves at 4 distinct wavevectors, on a superlattice that is at least 10 Å across.", "The LO–TO splitting is from Born charges and ε∞ found by perturbation theory with r²SCAN.", "The optical frequencies at Γ are without the shift of the longitudinal modes.", "The sums over the modes are given whether or not the crystal survives to each temperature, and leave out anharmonicity and thermal expansion.", "An instability between the calculated wavevectors could be missed, as could a weak one to a uniform strain.", "The Debye temperature is that of a Debye spectrum with the same mean frequency, and can lie far from the usual one, which rests on the sound waves.", "The dispersion's lines are in the reciprocal axes of the conventional cell, and run from Γ up to the wave that doubles the primitive cell. A point with * is interpolated, which is least sure for the lowest branches, and can make a real mode imaginary. At ζ = 0 the longitudinal modes have their shift for that direction.", "Wavevectors q are in the reciprocal axes of the conventional cell.", "The remaining notes are on the crystal's structure and ground state.", "The gap in r²SCAN is typically 20 to 30% too narrow, by our tests."], "structure": {"origin_choice": 2, "cell": {"a": 5.034, "c": 11.662}, "sites": [["Ca", "4a", 0, 0.25, 0.125], ["Cr", "4b", 0, 0.25, 0.625], ["O", "16f", 0.1232, 0.0064, 0.7025]], "relaxed_in": "r²SCAN", "starting_structure": "a calculated one from the Open Quantum Materials Database"}, "values": {"has_imaginary_modes": false, "highest_frequency_cm-1": 990, "optical_frequencies_at_gamma_cm-1": [136, 136, 141, 141, 156, 175, 175, 192, 198, 204, 204, 211, 244, 244, 277, 338, 362, 369, 386, 386, 408, 414, 436, 436, 444, 872, 877, 877, 893, 893, 899, 905, 945], "highest_longitudinal_frequency_at_gamma_cm-1": 990, "frequencies_at_zone_boundary_cm-1": {"q = (0, 0, 1)": [87, 87, 93, 93, 145, 145, 149, 149, 162, 162, 196, 196, 219, 219, 227, 227, 255, 255, 371, 371, 383, 383, 390, 390, 426, 426, 442, 442, 860, 860, 900, 900, 908, 908, 963, 963], "q = (1/2, 0, 1/2)": [95, 111, 120, 122, 145, 149, 158, 168, 180, 186, 187, 203, 218, 224, 225, 239, 242, 252, 348, 357, 376, 383, 386, 398, 429, 430, 434, 450, 872, 876, 894, 894, 906, 906, 919, 988], "q = (1/2, 1/2, 0)": [112, 112, 125, 125, 132, 132, 168, 168, 184, 184, 198, 198, 206, 206, 229, 229, 244, 244, 346, 346, 364, 364, 404, 404, 424, 424, 447, 447, 879, 879, 893, 893, 922, 922, 939, 939]}, "dispersion_cm-1": {"(ζ, 0, 0)": {"ζ = 0": [0, 0, 0, 136, 141, 141, 151, 156, 175, 175, 192, 198, 204, 211, 244, 244, 277, 295, 338, 362, 369, 386, 394, 408, 414, 436, 436, 444, 872, 877, 877, 893, 899, 905, 945, 990], "ζ = 1/2*": [98, 103, 123, 126, 137, 154, 160, 176, 176, 182, 193, 198, 208, 219, 226, 241, 248, 255, 350, 355, 375, 376, 393, 403, 424, 430, 432, 450, 870, 877, 894, 898, 899, 911, 916, 988], "ζ = 1": [87, 87, 93, 93, 145, 145, 149, 149, 162, 162, 196, 196, 219, 219, 227, 227, 255, 255, 371, 371, 383, 383, 390, 390, 426, 426, 442, 442, 860, 860, 900, 900, 908, 908, 963, 963]}, "(ζ, ζ, 0)": {"ζ = 0": [0, 0, 0, 136, 141, 141, 151, 156, 175, 175, 192, 198, 204, 211, 244, 244, 277, 295, 338, 362, 369, 386, 394, 408, 414, 436, 436, 444, 872, 877, 877, 893, 899, 905, 945, 990], "ζ = 1/4*": [71, 76, 119, 135, 140, 153, 156, 161, 172, 180, 197, 202, 212, 226, 236, 242, 247, 254, 336, 352, 382, 384, 387, 403, 417, 428, 436, 452, 871, 884, 894, 895, 903, 910, 925, 977], "ζ = 1/2": [112, 112, 125, 125, 132, 132, 168, 168, 184, 184, 198, 198, 206, 206, 229, 229, 244, 244, 346, 346, 364, 364, 404, 404, 424, 424, 447, 447, 879, 879, 893, 893, 922, 922, 939, 939]}, "(0, 0, ζ)": {"ζ = 0": [0, 0, 0, 136, 136, 141, 141, 156, 175, 175, 198, 204, 204, 211, 244, 244, 254, 277, 357, 362, 369, 386, 386, 408, 414, 436, 436, 449, 877, 877, 893, 893, 899, 905, 945, 974], "ζ = 1/2*": [48, 48, 83, 119, 119, 148, 148, 162, 167, 167, 200, 200, 205, 208, 243, 250, 250, 259, 358, 375, 379, 384, 384, 393, 420, 439, 439, 442, 867, 867, 899, 902, 902, 903, 951, 971], "ζ = 1": [87, 87, 93, 93, 145, 145, 149, 149, 162, 162, 196, 196, 219, 219, 227, 227, 255, 255, 371, 371, 383, 383, 390, 390, 426, 426, 442, 442, 860, 860, 900, 900, 908, 908, 963, 963]}}, "density_of_states": {"bin_width_cm-1": 50, "percent_of_modes": [0, 4, 12, 16, 15, 3, 2, 12, 13, 1, 0, 0, 0, 0, 0, 0, 0, 11, 8, 3]}, "mean_frequency_cm-1": 401, "mean_frequency_by_element_cm-1": {"Ca": 186, "Cr": 444, "O": 444}, "debye_temperature_of_the_mean_frequency_K": 769, "widest_gap_cm-1": 406, "branch_groups": [{"branches": 18, "range_cm-1": [0, 295], "kinetic_energy_percent": {"O": 50, "Ca": 33, "Cr": 17}}, {"branches": 10, "range_cm-1": [335, 454], "kinetic_energy_percent": {"O": 90}}, {"branches": 8, "range_cm-1": [860, 990], "kinetic_energy_percent": {"O": 75, "Cr": 25}}], "zero_point_energy_meV_per_atom": 74.5, "vibrational_free_energy_meV_per_atom": {"50 K": 74, "100 K": 73, "200 K": 64, "298 K": 47, "600 K": -37, "1000 K": -204}, "vibrational_entropy_J_per_K_mol_atoms": {"50 K": 1.0, "100 K": 4.7, "200 K": 12.7, "298 K": 19.3, "600 K": 33.7, "1000 K": 45.6}, "isochoric_heat_capacity_J_per_K_mol_atoms": {"50 K": 2.7, "100 K": 8.3, "200 K": 14.8, "298 K": 18.2, "600 K": 22.5, "1000 K": 24.0}, "isochoric_specific_heat_at_298_K_J_per_g_K": 0.7, "mean_on_site_force_constant_N_per_m": {"Ca": 91, "Cr": 969, "O": 262}, "rms_displacement_along_one_axis_at_298_K_Å": {"Ca": 0.091, "Cr": 0.076, "O": 0.1}, "rms_displacement_along_one_axis_at_0_K_Å": {"Ca": 0.05, "Cr": 0.039, "O": 0.061}, "rms_displacement_by_axis_at_298_K_Å": {"Ca": {"c": 0.088, "perpendicular to c": 0.093}, "Cr": {"c": 0.081, "perpendicular to c": 0.073}, "O": {"c": 0.103, "perpendicular to c": 0.099}}}, "measured": ["Measured on CaCrO4 (I41/amd): standard entropy 134 J/(mol K) (single crystal, 298 K).", "Measured on CaCrO4 (tetragonal, I41/amd): standard entropy 134 J/(mol K)."], "ground_state": {"method": "r²SCAN", "program": "dft", "energy_above_hull_meV_per_atom": 27, "magnetic_order": "none"}, "notes_on_the_results": {"notes": ["The zone's boundary is listed only where a wave doubles the cell. The softest mode there has 41% of its kinetic energy on O, 32% on Ca and 27% on Cr, and moves the atoms mostly perpendicular to c. Ca moves furthest.", "The remaining notes are on the crystal's structure and ground state.", "The crystal lies 27 meV per atom above another structure of this formula, a measured one (COD 1010939) in space group I4_1/amd."]}, "run_times": {"this_property": ["r²SCAN single point (12 atoms, 6×6×6 k-mesh): 12 s on 4 vCPUs (AMD EPYC).", "r²SCAN single point, 42 runs: from 6 s (12 atoms, 6×6×6 k-mesh) to 23 s (24 atoms, 108 k-points) on 16 vCPUs, summing to 12 min.", "r²SCAN DFPT permittivity and Born charges with their ground state (12 atoms, 128 k-points, further k-points of its own for the field's response): 9 s on 16 vCPUs (AMD EPYC).", "phonopy, phonon spectrum and thermal properties from given force constants (12 atoms): 6 s on 4 vCPUs (AMD EPYC).", "phonopy, phonon density of states from given force constants (12 atoms): 3 s on 4 vCPUs (AMD EPYC).", "phonopy, phonon dispersion from given force constants (12 atoms): 1 s on 4 vCPUs (AMD EPYC).", "Together these used 3.1 vCPU-hours."]}}